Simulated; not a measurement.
{"formula": "CsIO3", "space_group": "R3m", "property": "the gap and the moments in HISS, a hybrid with two range separations", "method": {"name": "a middle-range hybrid, starting from the crystal as relaxed in r²SCAN", "program": "dft", "run_in": "HISS", "in_general": "HISS has exact exchange only at middle range (Lucero et al., 2012). Spin–orbit coupling and zero-point motion are left out. Allowing for those, in our tests it usually beat HSE06 in main-group semiconductors above 1.5 eV (tetrahedral ones mostly within 0.3), copper and silver halides, and wide-gap ionic crystals, though there it stays too narrow. Narrower gaps were too wide, and transition-metal oxides' by up to 3 eV. The DFT code gives the levels and the moments, and our own scripts find the band edges among them.", "caveats": ["The authors of HISS fitted its three parameters partly to the band gaps of a small set of solids, and this crystal may have been among them."]}, "notes": ["The DFT code calculated the crystal as relaxed in r²SCAN, with no atom moved, in HISS, which has exact exchange only at middle range, on PBE: at most 36%, where two electrons are 0.8 Å apart, and none where they meet or are far apart."], "values": {"band_gap_by_HISS_in_eV": 4.86, "excess_of_the_least_direct_gap_over_the_band_gap_by_HISS_in_eV": 0}, "structure": {"cell": {"a": 6.632, "c": 8.122}, "sites": [["Cs", "3a", 0, 0, 0], ["I", "3a", 0, 0, 0.4823], ["O", "9b", 0.1399, 0.8601, 0.3787]], "relaxed_in": "r²SCAN", "starting_structure": "a calculated one from the Open Quantum Materials Database"}, "notes_on_the_results": {"notes": ["Band gap (HISS): 4.86 eV, direct, at the zone-boundary point k = (0, 1, 0.5). r²SCAN's own gap is 3.51 eV, and direct. Here k is in the reciprocal axes of the conventional cell."]}, "run_times": {"this_calculation": ["HISS single point with band energies (5 atoms, 54 k-points, bands at 1 k-point): 24 s on 16 vCPUs (AMD EPYC)."]}}